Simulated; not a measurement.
{"formula": "CuNi2Te4", "space_group": "Fd-3m", "property": "Bader charges", "method": {"name": "r²SCAN, with Bader's analysis of the density", "program": "our DFT code", "known_error": "In our tests on over 100 crystals, our DFT code's and VASP's mean charges of an element differed by 0.01 e in the median, and by about 0.3 e at most, in perchlorates, where our DFT code's match a calculation with all the electrons."}, "notes": ["A Bader charge is not an oxidation state: in a salt it's usually smaller, and in an alloy it also counts how the atoms share the space.", "Our own script averages the atoms' charges, and gives any maximum of the density on a bond between two like atoms of a non-metal or metalloid to those atoms.", "Electrons between the atoms, as in an electride, count as an atom's unless the density has a maximum there.", "The values leave out spin–orbit coupling."], "structure": {"origin_choice": 2, "cell": {"a": 10.805}, "sites": [["Cu", "8a", 0.125, 0.125, 0.125], ["Ni", "16d", 0.5, 0.5, 0.5], ["Te", "32e", 0.2609, 0.2609, 0.2609]], "relaxed_in": "r²SCAN", "starting_structure": "a calculated one from the Alexandria database"}, "values": {"mean_charges_e": {"Cu": 0.15, "Ni": 0.13, "Te": -0.11}, "mean_basin_volumes_Å3": {"Cu": 17.0, "Ni": 12.4, "Te": 29.0}}, "ground_state": {"method": "r²SCAN", "program": "our DFT code", "energy_above_hull_meV_per_atom": 7, "magnetic_order": "none"}, "run_times": {"this_property": ["Our DFT code, r²SCAN single point with Bader charges (14 atoms, 7×7×7 k-mesh): 71 s on 4 vCPUs (Intel Xeon)."]}}